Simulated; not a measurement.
{"formula": "TeO2", "space_group": "C2", "property": "quasiparticle band gap", "method": {"name": "G₀W₀ from r²SCAN, without phonons or spin–orbit coupling, but for the values that name the coupling", "program": "dft", "known_error": "In our tests on 25 oxides such as SnO₂, CaO and LaAlO₃, G₀W₀ from r²SCAN missed 12 measured band gaps by 0.4 eV on average, either way, and lay 0.3 above 13 edges of absorption."}, "notes": ["For the gap with spin–orbit coupling, each band edge is moved as the coupling moves it in r²SCAN.", "Excitons absorb light below this gap: by some tens of meV in a covalent semiconductor, by up to several tenths of an eV in an oxide, and by 1 to 4 eV where molecular ions or separate groups, such as NO₂⁻ or VO₄³⁻, hold them.", "The DFT code gives the quasiparticle levels, and our own scripts extrapolate them in plane waves and k-points and interpolate them onto a denser mesh of k-points.", "Coordinates of k are in the reciprocal axes of the conventional cell."], "structure": {"cell": {"a": 7.683, "b": 4.657, "c": 5.363, "beta": 95.55}, "sites": [["Te", "4c", 0.1365, 0, 0.2728], ["O", "2a", 0, 0.7901, 0], ["O", "2b", 0, 0.7952, 0.5], ["O", "4c", 0.1959, 0.214, 0.6871]], "relaxed_in": "r²SCAN", "starting_structure": "a calculated one from the Alexandria database"}, "values": {"band_gap_eV": 4.78, "gap_type": "indirect, but nearly direct", "valence_top_at": "zone-boundary point k = (0, 0, 0.5)", "conduction_bottom_at": "near k = (0.22, 0, 0.47)", "least_direct_gap_eV": 4.8, "least_direct_gap_at": "zone-boundary point k = (0, 0, 0.5)", "numerical_error_eV": 0.08, "quasiparticle_weight_at_valence_top": 0.76, "quasiparticle_weight_at_conduction_bottom": 0.81, "gap_between_the_same_states_in_r²SCAN_eV": 3.5, "gap_between_the_same_states_with_bare_exchange_eV": 11.4, "band_gap_with_spin_orbit_eV": 4.68, "gap_type_with_spin_orbit": "indirect", "conduction_bottom_with_spin_orbit_at": "near k = (0.27, 0.02, 0.47)", "least_direct_gap_with_spin_orbit_eV": 4.76}, "measured": ["Measured on TeO2 (P41212): optical gap 3.69 eV (from a Tauc plot for an indirect gap, at room temperature, by diffuse reflectance, on a powder).", "Measured on TeO2 (amorphous): optical gap 3.44 eV.", "Measured on TeO2 (amorphous): optical gap 3.79 eV (bulk glass).", "Measured on TeO2 (alpha-TeO2 (paratellurite), P41212): smallest direct gap 3.79 eV (powder, diffuse reflectance spectroscopy)."], "ground_state": {"method": "r²SCAN", "program": "dft", "energy_above_hull_meV_per_atom": 35, "band_gap_eV": 3.5, "band_gap_with_spin_orbit_eV": 3.4, "magnetic_order": "none"}, "notes_on_the_results": {"notes": ["At their nearest, the two edges' k-points lie 0.18 Å⁻¹ apart.", "On 64 k-points, with the screening and the empty bands cut off at 100 eV, G₀W₀'s gap is an unconverged 4.45 eV. Extrapolating the mesh, from 32 and 64 points, changes that by 0.00 eV. Extrapolating the basis, by runs with harder PAW files and cutoffs of up to 260 eV on a coarser mesh, and by a remainder that is fitted to higher cutoffs in small cells, changes it by +0.33 eV. An edge lies between the mesh's points, where the correction is interpolated. The numerical error is about ±0.08 eV, mostly from the basis.", "The remaining notes are on the crystal's structure and ground state.", "The crystal lies 35 meV per atom above another structure of this formula, a measured one (COD 1520934) in space group P2_12_12_1.", "Another structure of this formula, a measured one (COD 1530871) in space group P4_32_12, lies 34 meV per atom below the crystal."]}, "run_times": {"this_property": ["G₀W₀@r²SCAN quasiparticle energies with their ground state, 6 runs (6 atoms): from 8 s (2×2×2 k-mesh, 245 bands, 100 eV screening cutoff) to 55 s (4×4×4 k-mesh, 245 bands, 100 eV screening cutoff) on 4 vCPUs (Intel Xeon), summing to 2.7 min.", "r²SCAN single point with band energies, 2 runs (6 atoms, 90 k-points): 7 s (bands at 1 k-point) and 8 s (bands at 18 k-points) on 4 vCPUs (Intel Xeon).", "r²SCAN+SOC single point with band energies (6 atoms, 90 k-points, with a search for the band edges over many further k-points): 15 s on 16 vCPUs (Intel Xeon).", "Together these used 16 vCPU-minutes."]}}